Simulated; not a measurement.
{"formula": "Y4Ru2In5", "space_group": "P2/m", "property": "relaxed structure and formation energy", "method": {"name": "r²SCAN", "program": "dft", "known_error": "On alloys and other crystals with few anions or none in our tests, it missed measured formation enthalpies by 0.05 eV per atom and volumes by 1.5% on average. Its competing phases and elements may have used any of our builds. Put on one zero, their energies agreed within 0.13 meV per atom in nine of ten, but about one magnetic run in fifty ended in another state."}, "notes": ["A learned potential took the relaxation's first steps, and DFT finished it. No distortion of lower symmetry was looked for, except any that an order of spins or orbitals brings, so the crystal may be unstable against one.", "The hull is built from a list of measured and predicted phases of these elements, in the same method. Most of those were relaxed by a learned potential and then loosely by DFT, which in a few left the potential's cell as it was.", "In our tests the cohesive energies of 22 transition metals missed by 0.4 eV per atom on average, and a compound carries its elements' errors in proportion.", "The states at the Fermi level are averaged over about 0.1 eV.", "A label such as Y1 counts that element's sites, in the structure's order.", "The formation energy is relative to hcp Y (ferromagnetic in r²SCAN, unlike the real metal; the moments lower that metal by about 40 meV per Y atom), hcp Ru and tetragonal In.", "Our list of phases has no other structure of this formula, so none was compared."], "structure": {"cell": {"a": 7.685, "b": 3.6, "c": 9.623, "beta": 93.96}, "sites": [["Y", "2m", 0.2821, 0, 0.5539], ["Y", "2m", 0.3289, 0, 0.1497], ["Ru", "2n", 0.4282, 0.5, 0.3575], ["In", "1b", 0, 0.5, 0], ["In", "2n", 0.0533, 0.5, 0.3236], ["In", "2n", 0.3209, 0.5, 0.8437]], "relaxed_in": "r²SCAN", "before_relaxation": {"source": "a calculated one from the Alexandria database", "space_group": "P2/m", "cell": {"a": 7.736, "b": 3.575, "c": 9.739, "beta": 93.95}, "sites": [["Y", "2m", 0.2795, 0, 0.5541], ["Y", "2m", 0.3277, 0, 0.1482], ["Ru", "2n", 0.429, 0.5, 0.3583], ["In", "1b", 0, 0.5, 0], ["In", "2n", 0.0527, 0.5, 0.3218], ["In", "2n", 0.3216, 0.5, 0.8444]]}}, "values": {"formation_energy_eV_per_atom": -0.485, "energy_above_hull_meV_per_atom": 65, "cohesive_energy_eV_per_atom": 4.22, "band_gap_eV": 0.0, "states_at_fermi_level_per_eV_per_atom": 0.66, "unenhanced_sommerfeld_coefficient_mJ_per_K2_per_mol_of_atoms": 1.55, "density_g_per_cm3": 7.08, "volume_Å3_per_atom": 24.14, "magnetic_order": "none", "dimensions_of_bonding": 3, "is_polar": false, "nearest_neighbours_Å": {"Y–Ru": 2.76, "Ru–In": 2.82, "In–In": 2.98}, "neighbours": {"Y1": "4 Ru (2 at 2.89 and 2 at 2.94 Å), 6 In (2 at 3.27, 2 at 3.32 and 2 at 3.42 Å) and 3 Y (1 at 3.57 and 2 at 3.60 Å)", "Y2": "2 Ru at 2.76 Å (81° apart), 8 In at 3.23 to 3.45 Å and 2 Y at 3.60 Å", "Ru": "6 Y (2 at 2.76, 2 at 2.89 and 2 at 2.94 Å), 2 In at 2.82 and 2.88 Å and 1 Ru at 2.88 Å", "In1": "6 In (2 at 2.98, 2 at 3.11 and 2 at 3.60 Å) and 4 Y at 3.35 Å", "In2": "1 Ru at 2.88 Å, 5 In at 3.11 to 3.60 Å and 6 Y (2 at 3.27, 2 at 3.32 and 2 at 3.42 Å)", "In3": "1 Ru at 2.82 Å, 4 In (1 at 2.98, 1 at 3.20 and 2 at 3.60 Å) and 6 Y (2 at 3.23, 2 at 3.32 and 2 at 3.45 Å)"}, "lowest_mixture_of_other_formulas": [{"formula": "Y3RuIn5", "space_group": "P-62m", "share_of_atoms": 0.627, "formation_energy_eV_per_atom": -0.573, "structure_is_by_analogy": true}, {"formula": "Y8Ru3In7", "space_group": "Pmma", "share_of_atoms": 0.273, "formation_energy_eV_per_atom": -0.585, "structure_is_by_analogy": true}, {"formula": "YRu2", "space_group": "P6_3/mmc", "share_of_atoms": 0.1, "formation_energy_eV_per_atom": -0.314, "structure_is_from": "the Materials Project"}], "energy_above_that_mixture_meV_per_atom": 65}, "notes_on_the_results": {"notes": ["No lower state came from starting with parallel or opposed spins."]}, "run_times": {"relaxation_and_ground_state": ["The learned potential PET-MAD, first guess at the structure, which DFT may not use (11 atoms): 16 s on 4 vCPUs (AMD EPYC).", "r²SCAN single point, 5 runs (11 atoms): from 12 s (120 k-points, light settings) to 21 s (48 k-points, spin-polarised) on 4 vCPUs (AMD EPYC), summing to 76 s.", "r²SCAN single point, 9 runs: from 8 s (11 atoms, 320 k-points) to 27 s (22 atoms, 72 k-points, spin-polarised, light settings) on 16 vCPUs (AMD EPYC), summing to 2.3 min.", "r²SCAN relaxation (11 atoms, 144 k-points, 6 steps): 14 s on 16 vCPUs (AMD EPYC).", "r²SCAN single point with band energies (11 atoms, 160 k-points, bands at 253 k-points): 16 s on 16 vCPUs (AMD EPYC).", "Together these used 51 vCPU-minutes."]}}